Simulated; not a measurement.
{"reaction": "[WO(O₂)₂(OH)₂]²⁻ + H₂O₂ ⇌ [WO(O₂)₃]²⁻ + 2 H₂O", "what": "Exchange of hydroxide, oxide or water for H₂O₂, to give W(VI) with 3 × peroxide, at a net charge of −2", "ligand": {"name": "peroxide", "as_a_neutral_molecule": "H₂O₂", "SMILES_without_its_movable_protons,_and_with_its_donors_numbered": "[O-:1][O-:2]"}, "about": "An equilibrium in water at 25 °C and infinite dilution, of the sort that decides what wet etches, cleans and polishes dissolve and keep in solution. A complex here has one central atom, and is given in its lowest form found, with whatever number of bound waters that has. Ions and ligands are crossed to fill series, so many of these species would really precipitate, polymerise or react further, or form too slowly to be seen, and none of that is considered.", "series": ["Exchange of hydroxide, oxide or water for H₂O₂, to give M(VI) with 3 × peroxide, at a net charge of −2", "Exchange of hydroxide, oxide or water for L, with a charge of 0, to give W(VI) with 3 × L, at a net charge of −2", "Exchange of hydroxide, oxide or water for H₂O₂, to give W(VI) with n × peroxide, at a net charge of −2", "Exchange of hydroxide, oxide or water for H₂O₂, to give W(VI) with 3 × peroxide, at a net charge of q"], "method": {"solvent": "There are two models of the water, both inside a continuum. The fuller one gives each solute 12 explicit outer waters, beyond any that are bound to its centre. The other has no outer waters. The continuum has no hydrogen bonds, and hydrates small or highly charged ions too weakly, so without outer waters a reaction that neutralises charge is often too favourable by many powers of ten.", "structures": "The learned potential OrbMol-v2, with a cheap continuum and corrections from DFT, searched the number of bound waters, the donors, the protons' places, the shape and the conformation. The lowest forms were then relaxed in B3LYP-D4 by PySCF, in C-PCM water with SMD's radii, with def2-SVP on H to F, def2-TZVP on heavier atoms (less the main groups' f functions), and diffuse functions on N, chalcogens and halogens. They were ranked by their free energy in ωB97M-V, the main method, less 8 kJ/mol for each bound water, which is our estimate of its gain from outer waters. The lowest was given outer waters, as were any close second and any likely form with one or two more bound waters, which may last only among outer ones. The lowest of those was then taken, by that method and the potential's vibrations, or by DFT's own where those were in doubt. It's used in every method. The model with no outer waters uses the form from which that cluster was begun, which needn't be its own lowest. Except under its clusters, a species is described below as it is with no outer waters.", "outer_waters": "The learned potential searched about 250 arrangements of the outer waters on that form, and B3LYP-D4 relaxed the whole of the likeliest cluster in which the solute keeps its protons and ligands. Its vibrations are from one-sided differences of DFT's forces, less the potential's estimate of their anharmonic error. A solute X has the chemical potential of X(H₂O)₁₂, less that of (H₂O)₁₂ at a twelfth of the liquid's concentration. One minimum so stands for the liquid's many arrangements. Bound waters may come off as it relaxes, which leaves more than 12 outer ones, and those further ones are subtracted at water's own chemical potential. The solute's conformation isn't searched again among the waters, so it may keep an inner hydrogen bond that they would really open. A free ligand, or an ion with only water's ligands, usually has the mean of two or three independent searches. Any CCSD(T) value with outer waters is ωB97M-V's, plus what CCSD(T) changes in the reaction without them, in which each proton is for this counted as H₃O⁺ less H₂O. There is none if a species has another form among the waters.", "free_energies": "All methods share the terms for nuclear motion: a rigid rotor with B3LYP-D4's unscaled harmonic vibrations, from differences of its forces, with Grimme's free-rotor entropy for modes under about 100 cm⁻¹. Small imaginary wavenumbers, which waters' nearly free turns often give, count as real. The terms include the spin's multiplicity and the symmetry number, which for a complex and its clusters is that of its donors on the nearest ideal polyhedron, halved if it's chiral and its ligand isn't. A linear complex has the whole molecule's, if that is larger. Other forms, conformers and orbital degeneracy aren't counted. Solutes are at 1 mol/L, and water is the pure liquid.", "stand_ins": "So it searched again, with a closed-shell element standing in for the centre, for the forms and outer waters of [WO(O₂)₂(OH)₂]²⁻, and for the forms and outer waters of [WO(O₂)₃]²⁻. DFT relaxed both results with the real element, and the second was taken if it was clearly lower or a new form.", "energies": "Final energies are single points by PySCF, in the def2-TZVPD basis with density fitting, in SMD's continuum of water at 25 °C, with SMD18's radii for Br and I and at least 2 Å for each metal. Elements past Kr have def2's scalar-relativistic core potentials, and there is no other relativity, no spin–orbit coupling and no counterpoise correction. The second continuum is C-PCM, with 1.2 times the van der Waals radii (1.32 Å for H, and at least 2.4 Å for metals) and no surface tensions. The values in a vacuum are on the same structures. There most ions with two or more negative charges don't bind their last electrons, which only the basis holds in. CCSD(T) is a composite estimate of its basis limit in a vacuum, with ωB97M-V's solvation energy added: Hartree–Fock in quadruple zeta, MP2's correlation extrapolated from triple and quadruple zeta (both by PySCF), and Psi4's DLPNO-CCSD(T) less its local MP2 in triple zeta, with its normal cut-offs, but for a tight one on pairs and looser ones on triples. The bases are jun-cc-pV(n+d)Z for H, B to F and Al to Cl, cc-pwCVnZ for the d block, and aug-cc-pwCVnZ less its highest diffuse shell for the heavier p block, with core potentials from Cu on. The d block's outer cores and the heavier p block's d shells are correlated, and other cores are frozen. On 14 small reactions of ours, the local approximation was 0.014 eV (0.6% of their mean size) from canonical CCSD(T) on average, and at most 0.04 eV (3%), and bound every complex a little too weakly. The local approximation can err more for a metal's oxo ions than for other species. On seven such reactions it was within 0.04 eV of canonical CCSD(T) for four, and off by 1.0, 2.2 and 2.3 powers of ten for the rest, the last being for HMnO₄'s pKa with no outer waters, which it puts at −2.0 against the canonical −4.3 (about 50% off).", "water": "With outer waters, a water molecule's chemical potential is the step from (H₂O)₁₂ to (H₂O)₁₃, by the means of about 16 searches of each. Without them, it's that of one molecule in the continuum, at 55.34 mol/L.", "properties": "Charges, spins and Wiberg's bond orders are of ωB97M-V's orbitals in SMD, in intrinsic atomic orbitals that are built on the free atoms' Hartree–Fock orbitals. The frontier levels are that calculation's too, where the lowest empty one is often a diffuse state, and the dipole is about the centre of mass.", "tests": "Of 464 species that were searched again with twice the starts, 13 came out over 14 kJ/mol lower with outer waters, which is 2.5 powers of ten in a constant, and 13 as much higher. The largest fall was 25 kJ/mol. Of 925 searches of outer waters on ions that had several, 1 ended over 25 kJ/mol above their middle one, or the lower of two. Such a stray is left out, but wouldn't be noticed in a complex with a ligand, which nearly always has only one. In 189 reactions with no outer waters, ωB97M-V/def2-QZVPPD was 2.9 kJ/mol from the main method on average (4.2% of their free energies' mean size). In 189 reactions with no outer waters, ωB97M-V by Psi4 was 0.9 kJ/mol from the main method on average (1.3% of their free energies' mean size).", "runs": "The runs below include those on rival forms, whose warnings needn't apply to the forms that are used."}, "results": [{"model": "with 12 outer waters", "equation": "[WO(O₂)₂(OH)₂]²⁻ + H₂O₂ ⇌ [WO(O₂)₃]²⁻ + 2 H₂O", "known_error": "We found too few measured constants of this sort to check it. As a rough guide, this is the check of our binding constants. Against 553 binding constants that were measured, or follow from measured constants, ωB97M-V's values with 12 outer waters were 2.5 powers of ten off on average (50% of their mean size), with a mean error of +1.8.", "scatter": "Independent searches of one solute's outer waters scatter by about 6 kJ/mol, which here is a standard deviation of about 1.5 in the value.", "log₁₀ K of exchange": {"ωB97M-V": 4.1, "PBE0-D3(BJ)": 5.7, "r²SCAN-D4": 4.9}}, {"model": "with no outer waters", "equation": "[WO(O₂)₂(OH)₂]²⁻ + H₂O₂ ⇌ [WO(O₂)₃]²⁻ + 2 H₂O", "known_error": "We found too few measured constants of this sort to check it. As a rough guide, this is the check of our binding constants. Against 553 binding constants that were measured, or follow from measured constants, ωB97M-V's values with no outer waters were 9.3 powers of ten off on average (185% of their mean size), with a mean error of +9.3.", "log₁₀ K of exchange": {"ωB97M-V": 5.0, "PBE0-D3(BJ)": 5.9, "r²SCAN-D4": 6.2, "LC-ωPBE-D3(BJ)": 4.9}, "in_another_continuum": {"ωB97M-V in C-PCM": 5.2}}], "free_energy's_parts_kJ_per_mol": {"ωB97M-V energy in a vacuum": -5.3, "ωB97M-V SMD solvation": -4.1, "B3LYP-D4 nuclear motion, with spin and symmetry": -19.2, "total with no outer waters": -28.6, "ωB97M-V change to the model with outer waters": 5.0, "total with 12 outer waters": -23.6}, "species": [{"species": "[WO(O₂)₂(OH)₂]²⁻", "spin": "singlet", "coordination_number": 7, "shape": "distorted pentagonal bipyramidal", "opposite_each_other": ["O and OH", "O of O₂ and O of O₂"], "bonds_to_the_centre": [{"donor": "O of O₂", "B3LYP-D4_lengths_Å": [1.972, 1.975, 1.999, 2.009], "ωB97M-V_bond_orders": [0.66, 0.65, 0.61, 0.6]}, {"donor": "O", "B3LYP-D4_lengths_Å": [1.75], "ωB97M-V_bond_orders": [1.64]}, {"donor": "OH", "B3LYP-D4_lengths_Å": [2.011, 2.105], "ωB97M-V_bond_orders": [0.61, 0.46]}], "ωB97M-V_charges_e": {"W": 2.05, "O₂, on average": -1.05, "OH, on average": -0.6, "O": -0.76}, "most_positive_proton": {"on": "O", "ωB97M-V_charge_e": 0.383, "B3LYP-D4_bond_length_Å": 0.969}, "ωB97M-V_levels_eV": {"highest filled": -9.107, "lowest empty": 1.043}, "ωB97M-V_dipole_D": 2.43, "ωB97M-V_SMD_solvation_energy_kJ_per_mol": -883.2, "CCSD_T1_diagnostic": 0.0223, "B3LYP-D4_zero_point_energy_kJ_per_mol": 104.4, "symmetry_number": 1, "searched": {"relaxations by the learned potential": 1056, "constitutions ranked by DFT": 132, "forms that DFT began to relax": 29}, "other_forms": [{"form": "[WO₂(O₂)₂]²⁻", "spin": "singlet", "shape": "pentagonal pyramidal", "donors": {"O of O₂": 4, "O": 2}, "free_energy_above_it_with_no_outer_waters_kJ_per_mol": {"ωB97M-V": -5.8, "PBE0-D3(BJ)": -14.8, "r²SCAN-D4": -5.0, "LC-ωPBE-D3(BJ)": -8.6}}], "forms_compared_with_outer_waters": {"about": "Each is from its own search, and as DFT left it. Their free energies are by ωB97M-V and the learned potential's vibrations, and are unsure by about 10 kJ/mol. ", "forms": [{"form": "[WO(O₂)₂(OH)₂]²⁻", "spin": "singlet", "shape": "pentagonal bipyramidal", "donors": {"O of O₂": 4, "OH": 2, "O": 1}, "free_energy_kJ_per_mol": 0}, {"form": "[WO₂(O₂)₂]²⁻", "spin": "singlet", "shape": "pentagonal pyramidal", "donors": {"O of O₂": 4, "O": 2}, "free_energy_kJ_per_mol": 38}]}, "its_clusters_with_outer_waters": [{"hydrogen_bonds_given_to_the_outer_waters": 1, "hydrogen_bonds_taken_from_them": 8, "ωB97M-V_charge_on_them_e": -0.53, "B3LYP-D4_bonds_to_the_centre_Å": {"O of O₂": [1.963, 1.983, 1.987, 2.013], "O": [1.736], "OH": [2.006, 2.153]}, "ωB97M-V_chemical_potential_less_that_with_no_outer_waters_kJ_per_mol": -8.3}]}, {"species": "H₂O₂", "spin": "singlet", "the_ligands'_movable_protons_are_on": {"O": 2}, "most_positive_proton": {"on": "O", "ωB97M-V_charge_e": 0.427, "B3LYP-D4_bond_length_Å": 0.975}, "ωB97M-V_most_negative_donor's_charge_e": -0.43, "ωB97M-V_levels_eV": {"highest filled": -11.226, "lowest empty": 1.436}, "ωB97M-V_dipole_D": 2.77, "ωB97M-V_SMD_solvation_energy_kJ_per_mol": -37.8, "CCSD_T1_diagnostic": 0.012, "B3LYP-D4_zero_point_energy_kJ_per_mol": 68.7, "symmetry_number": 2, "searched": {"relaxations by the learned potential": 88, "constitutions ranked by DFT": 1, "forms that DFT began to relax": 1}, "its_clusters_with_outer_waters": [{"hydrogen_bonds_given_to_the_outer_waters": 2, "hydrogen_bonds_taken_from_them": 3, "ωB97M-V_charge_on_them_e": 0.06, "ωB97M-V_chemical_potential_less_that_with_no_outer_waters_kJ_per_mol": 17.4}, {"hydrogen_bonds_given_to_the_outer_waters": 2, "hydrogen_bonds_taken_from_them": 3, "ωB97M-V_charge_on_them_e": 0.05, "ωB97M-V_chemical_potential_less_that_with_no_outer_waters_kJ_per_mol": 14.0}, {"hydrogen_bonds_given_to_the_outer_waters": 2, "hydrogen_bonds_taken_from_them": 3, "ωB97M-V_charge_on_them_e": 0.04, "ωB97M-V_chemical_potential_less_that_with_no_outer_waters_kJ_per_mol": 11.1}]}, {"species": "[WO(O₂)₃]²⁻", "spin": "singlet", "coordination_number": 7, "shape": "irregular, and nearest to pentagonal bipyramidal", "opposite_each_other": ["O of O₂ and O of O₂"], "bonds_to_the_centre": [{"donor": "O of O₂", "B3LYP-D4_lengths_Å": [1.954, 1.954, 1.983, 2.019, 2.019, 2.045], "ωB97M-V_bond_orders": [0.69, 0.69, 0.6, 0.57, 0.57, 0.5]}, {"donor": "O", "B3LYP-D4_lengths_Å": [1.749], "ωB97M-V_bond_orders": [1.6]}], "ωB97M-V_charges_e": {"W": 2.05, "O₂, on average": -1.09, "O": -0.78}, "ωB97M-V_levels_eV": {"highest filled": -8.941, "lowest empty": 1.039}, "ωB97M-V_dipole_D": 2.24, "ωB97M-V_SMD_solvation_energy_kJ_per_mol": -863.5, "CCSD_T1_diagnostic": 0.0228, "B3LYP-D4_zero_point_energy_kJ_per_mol": 50.0, "symmetry_number": 1, "searched": {"relaxations by the learned potential": 1320, "constitutions ranked by DFT": 142, "forms that DFT began to relax": 16}, "other_forms": [{"form": "[WO(HO₂)(O₂)₂(OH)]²⁻", "spin": "singlet", "shape": "pentagonal bipyramidal", "donors": {"O of O₂": 4, "O of HO₂": 1, "OH": 1, "O": 1}, "the_ligands'_movable_protons_are_on": {"O": 1}, "free_energy_above_it_with_no_outer_waters_kJ_per_mol": {"ωB97M-V": 14.5, "PBE0-D3(BJ)": 17.8, "r²SCAN-D4": 13.9, "LC-ωPBE-D3(BJ)": 15.8}}], "B3LYP-D4_harmonic_wavenumbers_cm⁻¹": "116 130 209 217 226 230 268 319 426 451 508 543 562 606 852 887 891 922", "B3LYP-D4_atoms_Å": "W 0.000 0.000 0.000; O 0.255 1.964 -0.103; O -0.231 1.447 -1.426; O 1.826 -0.284 -0.812; O 0.896 -1.420 -1.001; O -1.967 0.270 0.363; O -1.633 -1.051 -0.216; O 0.483 -0.227 1.665", "forms_compared_with_outer_waters": {"about": "Each is from its own search, and as DFT left it. Their free energies are by ωB97M-V and the learned potential's vibrations, and are unsure by about 10 kJ/mol. ", "forms": [{"form": "[WO(O₂)₃]²⁻", "spin": "singlet", "shape": "pentagonal bipyramidal", "donors": {"O of O₂": 6, "O": 1}, "free_energy_kJ_per_mol": 0}, {"form": "[WO(HO₂)(O₂)₂(OH)]²⁻", "spin": "singlet", "shape": "pentagonal bipyramidal", "donors": {"O of O₂": 4, "O of HO₂": 1, "OH": 1, "O": 1}, "the_ligands'_movable_protons_are_on": {"O": 1}, "free_energy_kJ_per_mol": 8}]}, "its_clusters_with_outer_waters": [{"hydrogen_bonds_given_to_the_outer_waters": 0, "hydrogen_bonds_taken_from_them": 9, "ωB97M-V_charge_on_them_e": -0.5, "B3LYP-D4_bonds_to_the_centre_Å": {"O of O₂": [1.947, 1.956, 2.009, 2.009, 2.019, 2.062], "O": [1.737]}, "ωB97M-V_chemical_potential_less_that_with_no_outer_waters_kJ_per_mol": -7.2}], "the_first_cluster's_B3LYP-D4_atoms_Å": "W 0.000 0.000 0.000; O 0.135 1.989 0.247; O -0.186 1.688 -1.170; O 1.893 -0.029 -0.671; O 1.110 -1.217 -1.054; O -2.014 0.090 0.117; O -1.495 -1.143 -0.501; O 0.320 -0.417 1.656; O -3.256 1.236 2.372; H -2.852 2.086 2.064; H -3.004 0.607 1.668; O 1.210 1.863 -3.546; H 0.985 0.923 -3.753; H 0.904 1.946 -2.616; O 2.701 3.020 0.200; H 1.783 2.664 0.221; H 2.589 3.981 0.207; O 0.449 -0.782 -3.811; H 0.666 -1.019 -2.886; H -0.537 -0.738 -3.836; O -1.887 3.440 1.492; H -1.176 2.952 1.019; H -2.315 4.002 0.805; O -3.514 0.917 -2.066; H -3.132 1.802 -2.269; H -3.034 0.650 -1.250; O -0.681 3.424 -4.748; H -1.102 2.906 -5.451; H 0.036 2.836 -4.390; O -2.058 3.254 -2.355; H -1.660 3.397 -3.247; H -1.372 2.739 -1.861; O -3.068 4.967 -0.521; H -2.692 4.441 -1.272; H -2.649 5.838 -0.586; O 3.717 -0.862 1.240; H 4.559 -0.915 0.766; H 3.070 -0.565 0.559; O -1.085 0.448 3.985; H -1.899 0.740 3.514; H -0.512 0.134 3.257; O -2.311 -0.684 -3.931; H -2.623 -0.382 -4.796; H -2.760 -0.092 -3.273"}], "run_times": ["a search by a learned potential (OrbMol-v2, with a cheap continuum), with single points by B3LYP-D4 in C-PCM water in PySCF, 3 runs (3 to 16 atoms): 18 to 197 s each on 8 vCPUs (AMD EPYC, Intel Xeon).", "relaxation of the likeliest forms by B3LYP-D4 in C-PCM water, in PySCF, 8 runs (10 to 14 atoms): 55 to 374 s each on 8 vCPUs (AMD EPYC, Intel Xeon).", "a search by a learned potential (OrbMol-v2, with a cheap continuum), with single points and forces by B3LYP-D4 in C-PCM water in PySCF, 2 runs (16 atoms): 254 to 647 s each on 8 vCPUs (Intel Xeon).", "a search by a learned potential (OrbMol-v2, with a cheap continuum and a closed-shell stand-in for the centre), with single points by B3LYP-D4 in C-PCM water in PySCF (16 atoms): 225 s on 8 vCPUs (Intel Xeon).", "a search by a learned potential (OrbMol-v2, with a cheap continuum and a closed-shell stand-in for the centre), with single points and forces by B3LYP-D4 in C-PCM water in PySCF, 2 runs (16 atoms): 240 to 524 s each on 8 vCPUs (AMD EPYC, Intel Xeon).", "relaxation of the likeliest forms by B3LYP-D4 in C-PCM water, in PySCF, 2 runs (3 to 4 atoms): 17 to 22 s each on 4 vCPUs (AMD EPYC).", "vibrations by B3LYP-D4 in C-PCM water, in PySCF, 5 runs (3 to 10 atoms): 5 to 262 s each on 4 vCPUs (AMD EPYC).", "def2-TZVPD single points in PySCF, in four functionals in SMD water, and in ωB97M-V also in C-PCM and a vacuum, 17 runs (3 to 14 atoms): 11 to 556 s each on 4 vCPUs (AMD EPYC).", "a search of outer waters by a learned potential (OrbMol-v2, with a cheap continuum), 7 runs (40 to 47 atoms): 629 to 977 s each on 32 vCPUs (AMD EPYC).", "relaxation with outer waters by B3LYP-D4 in C-PCM water, in PySCF, 11 runs (40 to 47 atoms): 251 to 1,988 s each on 16 vCPUs (AMD EPYC, Intel Xeon).", "a search of outer waters by a learned potential (OrbMol-v2, with a cheap continuum), with a closed-shell stand-in for the centre, 4 runs (43 to 47 atoms): 738 to 1,291 s each on 32 vCPUs (AMD EPYC).", "def2-TZVPD single points in PySCF, in three functionals in SMD water, 4 runs (43 to 47 atoms): 794 to 1,473 s each on 16 vCPUs (AMD EPYC).", "vibrations with outer waters by B3LYP-D4 in C-PCM water, in PySCF, 7 runs (40 to 46 atoms): 796 to 1,803 s each on 32 vCPUs (AMD EPYC, Intel Xeon).", "def2-TZVPD single points in PySCF, in three functionals in SMD water, 3 runs (40 atoms): 822 to 1,223 s each on 8 vCPUs (AMD EPYC).", "a search by a learned potential (OrbMol-v2, with a cheap continuum), with single points by B3LYP-D4 in C-PCM water in PySCF (17 atoms): 201 s on 16 vCPUs (AMD EPYC).", "a search by a learned potential (OrbMol-v2, with a cheap continuum), with single points and forces by B3LYP-D4 in C-PCM water in PySCF, 2 runs (17 atoms): 309 to 456 s each on 16 vCPUs (AMD EPYC).", "a search by a learned potential (OrbMol-v2, with a cheap continuum and a closed-shell stand-in for the centre), with single points by B3LYP-D4 in C-PCM water in PySCF (17 atoms): 144 s on 16 vCPUs (AMD EPYC).", "a search by a learned potential (OrbMol-v2, with a cheap continuum and a closed-shell stand-in for the centre), with single points and forces by B3LYP-D4 in C-PCM water in PySCF, 2 runs (17 atoms): 266 to 656 s each on 16 vCPUs (AMD EPYC).", "vibrations by B3LYP-D4 in C-PCM water, in PySCF (11 atoms): 141 s on 16 vCPUs (AMD EPYC)."]}